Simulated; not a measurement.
{"formula": "Ba3AmTa2O9", "space_group": "P-3m1", "property": "electric field gradients and quadrupole couplings", "method": {"name": "r²SCAN", "program": "dft", "known_error": "In our tests on 74 crystals, none a known magnet or with a U, 83 quadrupole couplings lay typically 10% from the measured ones, but small ones can be far off, and in four salts with nearly degenerate d orbitals Fe's Mössbauer splittings were mostly 1.6 to 3 times too large."}, "notes": ["The gradients are for atoms at rest. Vzz is the tensor's principal value of largest size. A coupling is the size of eQVzz/h, for the isotope's tabulated quadrupole moment Q (Stone, IAEA, INDC(NDS)-0833, 2021). A site's number counts its element's sites in the structure's order.", "Spin–orbit coupling is left out, which can move the gradients at and beside Am and Ta. In our tests it moved some heavy elements' by next to nothing, and Bi's in Bi₂Se₃ by over half.", "The gradients are those of the magnetic state, whose order, uneven filling of the orbitals or slight distortion can give a site a gradient or an asymmetry that the structure's symmetry forbids. Where it makes a site's atoms differ, the largest is given. An NQR line leaves out the hyperfine field of that order, which would split it.", "The remaining notes are on the crystal's structure and ground state.", "Nearly all the compounds of Am from which the hull is built are copies of like elements' compounds, so a missing competing phase is likelier than usual.", "A partly filled 5f shell has several states in r²SCAN, and a calculation can end in one that is up to 0.1 eV per atom above the lowest, with another gap and another ranking of the magnetic orders. In our tests against measurement, r²SCAN bound trivalent americium too weakly, by about 0.8 eV for each Am atom, and tetravalent by 0.4. So it can make americium divalent where it really isn't.", "The ground state's moments on americium are the spins alone, without the orbital moments that spin–orbit coupling brings. In trivalent americium, the usual kind, the orbital moment cancels the spin, so americium may really have no moment.", "r²SCAN puts the filled 5f levels of americium too high and the empty ones too low, which can close a gap, and then makes its magnetic order unreliable.", "Without a U, r²SCAN can turn an insulating oxide or halide with moments into a metal.", "r²SCAN can give a metal moments that are too large, or that the real one lacks, and can choose the wrong order."], "caution": "Some of these results are doubtful; see the notes after them.", "structure": {"cell": {"a": 5.968, "c": 7.471}, "sites": [["Ba", "1a", 0, 0, 0], ["Ba", "2d", "1/3", "2/3", 0.3216], ["Am", "1b", 0, 0, 0.5], ["Ta", "2d", "1/3", "2/3", 0.8382], ["O", "3e", 0.5, 0, 0], ["O", "6i", 0.1785, 0.8215, 0.6942]], "relaxed_in": "r²SCAN", "starting_structure": "a guess, made by putting other elements into another crystal's structure, with its cell estimated from like compounds, by learned potentials and a fit to DFT's volumes"}, "values": {"sites": {"Ba1": {"Vzz_1e21_V_per_m2": 0.41, "asymmetry": 0.0, "isotope": "137Ba", "quadrupole_coupling_size_MHz": 2.32, "highest_NQR_line_MHz": 1.16}, "Ba2": {"Vzz_1e21_V_per_m2": 2.32, "asymmetry": 0.0, "isotope": "137Ba", "quadrupole_coupling_size_MHz": 13.2, "highest_NQR_line_MHz": 6.61}, "Am": {"Vzz_1e21_V_per_m2": null}, "Ta": {"Vzz_1e21_V_per_m2": 4.69, "asymmetry": 0.0, "isotope": "181Ta", "quadrupole_coupling_size_MHz": 359, "highest_NQR_line_MHz": 77.0}, "O1": {"Vzz_1e21_V_per_m2": 2.01, "asymmetry": 0.17, "Vzz_axis": "at 27° to its shortest bond (to Ta)", "isotope": "17O", "quadrupole_coupling_size_MHz": 1.25, "highest_NQR_line_MHz": 0.371}, "O2": {"Vzz_1e21_V_per_m2": -1.39, "asymmetry": 0.05, "Vzz_axis": "at 13° to its shortest bond (to Ta)", "isotope": "17O", "quadrupole_coupling_size_MHz": 0.86, "highest_NQR_line_MHz": 0.258}}}, "ground_state": {"method": "r²SCAN", "program": "dft", "energy_above_hull_meV_per_atom": 8, "magnetic_order": "ferromagnetic"}, "notes_on_the_results": {"notes": ["In 10²¹ V/m², Vzz comes out as −26.9 (asymmetry 0.00) at Am. That isn't given as a value, since the f shell may be partly filled, and this calculation can't be relied on for which of its orbitals are filled.", "By Löwdin's projections, O1's p orbital along the axis of Vzz holds 1.65 electrons, and the two across it 1.68 each on average; O2's p orbital along the axis of Vzz holds 1.64 electrons, and the two across it 1.64 each on average. These counts move charge from anions to cations, so they compare only between sites with like neighbours, and to about 0.03 electron. In our tests an imbalance of under 0.2 electron followed the gradient poorly.", "At Ba1, Ba2 and Ta, a coarser mesh of k-points may change the gradient by up to a quarter, or by 0.04 × 10²¹ V/m² where it is small.", "The remaining notes are on the crystal's structure and ground state.", "Spin–orbit coupling takes the ground state's density of states at the Fermi level from 0.22 to 0.08 per eV per atom."]}, "run_times": {"this_property": ["r²SCAN single point with electric field gradients, 2 runs (15 atoms, spin-polarised): 41 s (525 k-points) and 61 s (972 k-points) on 16 vCPUs (Intel Xeon).", "r²SCAN single point (15 atoms, 576 k-points, spin-polarised): 55 s on 16 vCPUs (Intel Xeon).", "Together these used 42 vCPU-minutes."]}}